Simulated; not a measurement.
{"formula": "SrCa2Rh6P6", "space_group": "Immm", "property": "plasma frequency and Fermi velocity", "method": {"name": "r²SCAN", "program": "The DFT code and BoltzTraP2 26.3.1", "known_error": "In our tests on 28 metals, its plasma frequencies missed the measured ones by 13% in the median and were mostly too high, most of all in the magnets Fe and FeSn, at 1.7 and 2.6 times the measured."}, "notes": ["BoltzTraP2 interpolated the bands from 980 irreducible k-points. The sums over the Fermi surface are at 300 K, without spin–orbit coupling. The plasma frequency is Drude's, unscreened. All electrons are taken to have one mean free path λ, which isn't calculated. Correlations that make electrons heavier are left out."], "values": {"plasma_frequency_eV": 2.53, "rms_fermi_velocity_1e5_m_per_s": 2.71, "resistivity_times_mean_free_path_1e-16_ohm_m2": 23.9, "lowest_plasma_frequency_eV": 2.24, "highest_plasma_frequency_eV": 2.82, "resistivity_times_mean_free_path_along_best_axis_1e-16_ohm_m2": 20.1, "resistivity_times_mean_free_path_along_worst_axis_1e-16_ohm_m2": 27.4}, "structure": {"cell": {"a": 3.952, "b": 10.735, "c": 11.944}, "sites": [["Sr", "2a", 0, 0, 0], ["Ca", "4i", 0, 0, 0.3185], ["Rh", "4h", 0, 0.2217, 0.5], ["Rh", "8l", 0, 0.2606, 0.1673], ["P", "4g", 0, 0.3968, 0], ["P", "8l", 0, 0.355, 0.3414]], "relaxed_in": "r²SCAN", "starting_structure": "a calculated one, made by putting other elements into a structure from the Materials Project or the Crystallography Open Database and relaxing it with the learned potential PET-OMat"}, "ground_state": {"method": "r²SCAN", "program": "dft", "energy_above_hull_meV_per_atom": 72, "magnetic_order": "none"}, "notes_on_the_results": {"notes": ["The plasma frequency is 2.82 eV along a, 2.50 along b and 2.24 along c, with a root mean square of 2.53. On their own k-mesh, these sums have 0.57 states per eV and atom at the Fermi level.", "The resistivity times λ is 20.1 × 10⁻¹⁶ Ω m² along a, 25.5 along b and 27.4 along c, with a harmonic mean of 23.9."]}, "run_times": {"this_property": ["r²SCAN single point with band energies, 7 runs (15 atoms, 192 k-points): from 12 s (bands at 154 k-points) to 33 s (bands at 980 k-points) on 16 vCPUs (AMD EPYC), summing to 2.0 min.", "BoltzTraP2, band interpolation and Boltzmann transport, 4 runs (15 atoms, 9 bands): from 3 s (60 irreducible k-points) to 8 s (980 irreducible k-points) on 4 vCPUs (AMD EPYC), summing to 19 s.", "Together these used 34 vCPU-minutes."]}}